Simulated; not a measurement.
{"property": "capture of carriers at a defect's level", "host": "bixbyite In₂O₃", "formula": "In2O3", "space_group": "Ia-3", "defect": "Ga on a site of In next to Ga on a site of In", "symbol": "Ga_In–Ga_In", "level": "(+1/0)", "lies_on": "site 1 of In's 2 kinds (6 O at a mean 2.18 Å in the crystal) and site 2 of In's 2 kinds (6 O at a mean 2.19 Å in the crystal)", "series": ["Capture at the levels of Ga_In–Ga_In in bixbyite In₂O₃", "Capture at the (+1/0) level of Ga_In in bixbyite In₂O₃, alone and with a neighbouring defect"], "method": "Every value is calculated by DFT, and not measured, in our plane-wave PAW DFT code. Each is under its method's name: the screened hybrid HSE06; DD-r²SCAN, which is r²SCAN with a share of 1/ε∞ = 0.232 of unscreened exact exchange; the middle-range hybrid HISS; or plain r²SCAN, whose gap is too narrow. The cell has 160 sites, on r²SCAN's lattice, with one mean-value k-point and smooth cutoffs centred on 510 eV (HSE06 and HISS) and 540 eV (DD-r²SCAN and r²SCAN). Each charge's start came from a search of many sites, shapes and spins in r²SCAN and HSE06, on an earlier build. HSE06 relaxed those starts. To find two states that a downhill path joins, one charge's structure is then given the other charge and relaxed. Each method relaxed both states at those spins, and followed each along the line through the minima, with closed shells kept unpolarised. Lower electronic states were searched for at both minima's structures, and not at the other points. The points take a looser SCF tolerance than the default, which moved a test's energy by under 0.2 meV. Where the carrier leaves its orbital on the defect, the difference of the two curves is extended as a straight line. Levels have Kumagai and Oba's correction (Phys. Rev. B 89, 195205), and count from that method's own band edges. The ions beyond the cell are added, as a second vibration that a point charge displaces, to the relaxation energies, Huang–Rhys factors, light, barriers and cross-sections. Cross-sections follow Alkauskas, Yan and Van de Walle (Phys. Rev. B 90, 075202), on each method's anharmonic curves. All take HSE06's electron–phonon coupling with the bands within 26 meV of the edge, uncorrected for the cell's charge, and a point charge's Sommerfeld factor at HSE06's harmonic mean mass. That analysis is by our own code. There is no spin–orbit coupling, dispersion term, vibrational entropy or narrowing of the gap by vibrations.", "lab_check": {"result": "This kind missed most of the marks that were set before it was compared with measurements. Only its levels passed. The figures are HSE06's, mostly for Si, Ge and GaN, and no gate oxide or silicon nitride was checked.", "levels": "Passed in HSE06 and DD-r²SCAN, and missed in the other two. 55 of 57 were found, and missed by 0.13 eV on average (10% of the gap), and by up to 0.67. DD-r²SCAN's missed by 0.13, HISS's by 0.18 and r²SCAN's by 0.28. Differences within a host missed by 0.14 eV, which is 90% of their mean size, though those over 0.2 eV had the right sign in 93% of pairs. The only three in oxides (Ga₂O₃ and ZnO) were all about 0.4 eV too shallow (34 to 71% of their depth). HSE06's gaps of GaN and AlN are 8% too narrow, and the other hybrids' 5 to 16% too wide. Oxides' gaps may be further off.", "relaxation_energies": "Missed. 20 were too large by 0.17 eV on average (53% of the measured mean), as an offset and not a factor, and the other hybrids' were larger still. In GaN about 0.07 eV of that comes from how the measured ones are defined. Changes within a host were good to 28%, and those over 0.1 eV had the right sign in 96% of pairs. Ten phonon energies were 37% too low, largely as they leave out the ions beyond the cell.", "light": "Missed. All 16 energies were too low, by 0.45 eV on average (17%; DD-r²SCAN's missed by 12% and HISS's by 11%) and by up to 1.3 in ZnO, though changes over 0.2 eV within a host all had the right sign. Ten widths in GaN were within 11% on average, but their order was unreliable.", "cross_sections": "Missed badly. 30 of 44 got a value. The 16 that release under three times their relaxation energy were off by a median factor of 10, and by up to 10⁵. The other 14 were off by a median factor of about 6,000, and by up to 10¹⁰ or more, nearly all too low, as were all 7 at attractive centres.", "barriers": "Missed. The cross-sections' own had a value for only 11, which missed by 0.02 eV on average, or as much as their size. Of the 16 classical barriers on the curves, 8 were under 0.1 eV, and the rest were 0.12 to 2.3 eV. So a high barrier or a small cross-section here doesn't show that the real capture is slow."}, "known_error": "A random sample, of 69 levels of 25 defects, was repeated in HSE06 in a cell about twice as large, at one k-point. In gaps over 2 eV the levels moved by 0.3% of the gap on average, the relaxation energies by 1.5% of their mean and the barriers by 5% of theirs. In narrower gaps those were 1.3%, 7% and 27%, the last mostly in a few cases. Cross-sections typically moved under twofold, but at worst by over 10⁵ (in Ge). By the later, fuller set of those repeats, about one in nine distances between the minima, and one in seven Huang–Rhys factors, moved by 10% or more. Searching 26 crossings in all coordinates changed their barriers by about 20% of their mean, and lowered 5 by over 0.1 eV. In a small cell, VASP's HSE06 repeated 172 sums of the two relaxation energies to 0.3% of their mean in the wider gaps, and to 0.5% in the narrower. In one more it ended in another electronic state, and was 55% higher. A barrier that rests on an extended curve is rough. Searching 61 defects again, with three times the random moves, found a lower state at 7 of their 183 stable charges (4%).", "definitions": "Q is the mass-weighted distance along the straight line from the higher charge's minimum (x = 0) to the lower's (x = 1). A charge's relaxation energy is its energy at the other's structure above its own minimum. Its phonon energy is from the cell's curvature along Q about that minimum, and its Huang–Rhys factor counts the phonons in its relaxation. A barrier on the curves is the least classical energy at which the two states meet, with the carrier at its band's edge. Tunnelling or a crossing off the line can make a real activation energy far lower, and a repulsive centre's field adds to it. Marcus's is (released − λ)²/4λ, for the mean relaxation energy λ, where the two are within twofold. A capture is inverted if it releases more than the final charge's relaxation energy. Light's energies are vertical ones, between the level and that band's edge. They're given where they lie in the gap and both charges keep the carrier on the defect, and don't show that it glows. A width is at half height, for a Gaussian. It takes one vibration along the line for all those in the cell, and so is narrower than they would give wherever soft and stiff ones both take part. A cross-section is for direct capture by many phonons alone, into one final structure, and is the coefficient over √(3kT/m), with the density-of-states mass. It leaves out capture through excited or hydrogen-like states, other vibrations, Auger capture and light, so a real one can be far larger. The carrier is taken to be in its band, though many oxides trap holes by themselves. A host's atom between the sites, with an empty site beside it, has sometimes just swung aside by about 1 Å, with its bonds whole. A small v is a vacancy.", "notes_with_values_in_HSE06_unless_they_name_another_method": ["In this host HSE06 traps a hole with no defect, about 0.12 eV from its band's edge. So a defect binds one only by as much as its level is deeper than that.", "Some of these results are doubtful; see the notes after them."], "band_gap_eV": {"HSE06": 2.6, "DD-r²SCAN": 3.52, "HISS": 3.55, "r²SCAN": 1.67}, "level_above_valence_band_eV": {"HSE06": 0.57, "DD-r²SCAN": 1.15, "HISS": 1.13, "r²SCAN": -0.06}, "distance_between_the_minima_u½Å": {"HSE06": 3.7, "DD-r²SCAN": 3.8, "HISS": 3.84, "r²SCAN": 3.37}, "longest_move_of_an_atom_Å": {"HSE06": 0.4, "DD-r²SCAN": 0.41, "HISS": 0.41, "r²SCAN": 0.36}, "part_of_each_relaxation_energy_from_ions_beyond_the_cell_eV": 0.22, "states": [{"charge": 1, "net_spin_μB": 1, "structure_in_HSE06": "One Ga lies on a 6-fold site of In, with 6 O at 1.97 to 2.10 Å. One Ga lies on a 6-fold site of In, with 5 O at 1.90 to 2.06 Å. Those two atoms are 3.56 Å apart.", "relaxation_is_a_rough_one_from_an_extended_curve_in": "HSE06, DD-r²SCAN, HISS and r²SCAN", "relaxation_energy_eV": {"HSE06": 1.23, "DD-r²SCAN": 1.34, "HISS": 1.56, "r²SCAN": 0.8}, "phonon_energy_meV": {"HSE06": 27, "DD-r²SCAN": 29, "HISS": 30, "r²SCAN": 21}, "Huang_Rhys_factor": {"HSE06": 40.0, "DD-r²SCAN": 41.0, "HISS": 47.0, "r²SCAN": 30.0}}, {"charge": 0, "net_spin_μB": 0, "structure_in_HSE06": "One Ga lies on a 6-fold site of In, with 6 O at 2.02 to 2.09 Å. One Ga lies on a 6-fold site of In, with 6 O at 1.99 to 2.14 Å. Those two atoms are 3.27 Å apart.", "relaxation_energy_eV": {"HSE06": 1.3, "DD-r²SCAN": 1.38, "HISS": 1.45, "r²SCAN": 1.0}, "phonon_energy_meV": {"HSE06": 30, "DD-r²SCAN": 30, "HISS": 30, "r²SCAN": 28}, "Huang_Rhys_factor": {"HSE06": 39.0, "DD-r²SCAN": 41.0, "HISS": 44.0, "r²SCAN": 31.0}}], "electron_capture": {"reaction": "Ga_In–Ga_In(+1) + e⁻ → Ga_In–Ga_In(0)", "centre": "attractive", "energy_released_eV": {"HSE06": 2.03, "DD-r²SCAN": 2.37, "HISS": 2.41, "r²SCAN": 1.73}, "Marcus's_barrier_eV": {"HSE06": 0.12, "DD-r²SCAN": 0.19, "HISS": 0.14, "r²SCAN": 0.19}, "emitted_light_eV": {"HSE06": 0.74, "DD-r²SCAN": 0.98, "HISS": 0.96, "r²SCAN": 0.72}, "its_width_at_0_K_eV": {"HSE06": 0.46, "DD-r²SCAN": 0.47, "HISS": 0.48, "r²SCAN": 0.43}, "doubts_on_the_cross_section": "An attractive centre often captures much faster through its hydrogen-like states.", "direct_multiphonon_cross_section_at_300_K_cm²": {"HSE06": 6.8e-17, "DD-r²SCAN": 4.9e-18, "HISS": 8.1e-18, "r²SCAN": 7.6e-17}, "its_range_among_the_hybrids_in_decades": 1.1, "in_HSE06": {"coupling_eV_per_u½Å": 0.024, "coupling_taken_at": "Ga_In–Ga_In(+1)", "Sommerfeld_factor_at_300_K": 7.3, "coefficient_at_300_K_cm³_per_s": 1.7e-09, "cross_section_cm²": {"150 K": 3.2e-17, "450 K": 1.2e-16}, "its_activation_energy_near_300_K_eV": 0.04}}, "hole_capture": {"reaction": "Ga_In–Ga_In(0) + h⁺ → Ga_In–Ga_In(+1)", "centre": "neutral", "energy_released_eV": {"HSE06": 0.57, "DD-r²SCAN": 1.15, "HISS": 1.13, "r²SCAN": -0.06}, "barrier_rests_on_an_extended_curve_in": "HSE06, DD-r²SCAN, HISS and r²SCAN", "barrier_on_the_curves_eV": {"DD-r²SCAN": 0.01, "HISS": 0.04}, "Marcus's_barrier_eV": {"HSE06": 0.09, "DD-r²SCAN": 0.01, "HISS": 0.02, "r²SCAN": 0.25}, "absorbed_light_that_frees_the_carrier_eV": {"HSE06": 1.87, "DD-r²SCAN": 2.54, "HISS": 2.58, "r²SCAN": 0.95}, "direct_multiphonon_cross_section_at_300_K_cm²": {"HSE06": 8e-17, "DD-r²SCAN": 3.5e-15, "HISS": 1.1e-15, "r²SCAN": 1.5e-19}, "its_range_among_the_hybrids_in_decades": 1.6, "in_HSE06": {"coupling_eV_per_u½Å": 0.0073, "coupling_taken_at": "Ga_In–Ga_In(+1)", "Sommerfeld_factor_at_300_K": 1.0, "coefficient_at_300_K_cm³_per_s": 4.2e-10, "cross_section_cm²": {"150 K": 1.7e-17, "450 K": 1.6e-16}, "its_activation_energy_near_300_K_eV": 0.05}}, "agreement_between_methods": {"the_level_lies": {"in the gap's lower half": "HSE06, DD-r²SCAN and HISS", "outside the gap": "r²SCAN"}, "the_lower_barrier_on_the_curves_is": {"neither, within 0.05 eV or both too high": "HSE06", "the hole's": "DD-r²SCAN and HISS", "the electron's": "r²SCAN"}, "the_electron's_capture_is": {"inverted": "HSE06, DD-r²SCAN, HISS and r²SCAN"}, "the_hole's_capture_is": {"not inverted": "HSE06, DD-r²SCAN, HISS and r²SCAN"}, "range_of_λ_among_the_hybrids_as_percent_of_its_mean": 18}, "atoms_in_HSE06": {"orbital_that_takes_the_carrier": "By Löwdin's projections at x = 0.5 and one k-point, which can make like atoms differ, it has 61% on O10 (mostly p), 10% on O7 (mostly p) and 8% on O11 (mostly p), and 4% on the half of the atoms that is furthest from the defect.", "bonds_and_near_distances_that_change_most_Å_from_+1_to_0": ["O10–Ga2 2.748 → 2.136", "In2–O7 2.317 → 2.164", "O1–Ga2 1.904 → 2.039", "O3–Ga1 1.973 → 2.066", "O10–In1 2.308 → 2.220", "O4–In3 2.251 → 2.163"], "columns": "atom | place at x = 0, in Å from the defect's middle | move to x = 1, in Å | moments at x = 0 and 1, in μB | Bader charges likewise", "nearest_atoms": ["Ga1 | -1.17 -0.05 1.35 | 0.07 -0.03 -0.10 | 0.00 0.00 | 2.01 2.00", "Ga2 | 1.17 0.05 -1.35 | -0.13 -0.12 0.12 | 0.00 0.00 | 1.97 1.99", "O1 | 2.58 0.87 -2.33 | -0.06 -0.04 0.03 | 0.00 0.00 | -1.33 -1.32", "O2 | 2.38 -1.00 -0.22 | 0.10 0.02 0.00 | 0.01 0.00 | -1.31 -1.32", "O3 | -1.98 1.26 2.57 | 0.01 -0.01 -0.01 | 0.00 0.00 | -1.32 -1.32", "O4 | 0.40 -1.34 -2.56 | -0.01 -0.04 -0.14 | 0.01 0.00 | -1.31 -1.32", "O5 | -2.47 -1.36 2.18 | 0.02 -0.01 -0.04 | 0.01 0.00 | -1.31 -1.32", "O6 | -2.41 0.78 -0.04 | 0.01 0.01 -0.01 | 0.00 0.00 | -1.31 -1.32", "O7 | 0.29 0.98 0.25 | 0.01 0.18 0.07 | 0.06 0.00 | -1.30 -1.32", "O8 | 0.17 -0.94 2.61 | 0.00 0.00 -0.02 | 0.00 0.00 | -1.31 -1.32", "O9 | -0.07 1.30 -2.41 | -0.05 -0.06 0.05 | 0.00 0.00 | -1.31 -1.31", "O10 | -0.47 -1.59 0.13 | 0.24 0.24 -0.20 | 0.79 0.00 | -0.81 -1.32", "In1 | 1.41 -2.23 1.30 | -0.05 0.03 -0.08 | 0.00 0.00 | 1.97 1.97", "In2 | 1.41 2.74 1.26 | 0.00 0.03 0.01 | 0.00 0.00 | 1.96 1.97", "In3 | 1.43 -2.94 -3.76 | -0.01 -0.01 -0.01 | 0.00 0.00 | 1.97 1.97", "O11 | -2.05 -3.71 -0.07 | -0.02 -0.04 0.00 | 0.07 0.00 | -1.28 -1.31"]}, "curves_in_HSE06": {"columns": "x | Q in u½Å | the cell's energy in eV above its own minimum, of Ga_In–Ga_In(+1) | of Ga_In–Ga_In(0). Brackets mark a point that the curve leaves out, as one charge's electrons are changing their state there or before it, and a dash one that wasn't obtained.", "points": ["-1.35 | -5.02 | 2.601 | (5.685)", "-1.00 | -3.72 | 1.405 | 4.137", "-0.67 | -2.48 | 0.611 | 2.886", "-0.35 | -1.30 | 0.161 | 1.907", "0.00 | 0.00 | 0.000 | 1.076", "0.25 | 0.93 | 0.074 | 0.628", "0.50 | 1.85 | 0.270 | 0.296", "0.75 | 2.78 | (0.512) | 0.080", "1.00 | 3.70 | (0.615) | 0.000", "1.34 | 4.96 | (0.824) | 0.205", "1.56 | 5.76 | (1.275) | 0.666", "1.75 | 6.49 | – | 1.480", "1.92 | 7.12 | – | 2.694"]}, "host_crystal": {"primitive_cell_Å": ["5.0785 5.0785 5.0785", "5.0785 -5.0785 -5.0785", "-5.0785 5.0785 -5.0785"], "supercell_matrix": [[-1, 1, 0], [-1, -1, -2], [-1, -2, -1]], "nearest_image_Å": 14.4, "means_over_directions_in_r²SCAN": {"optical_permittivity": 4.31, "static_permittivity": 10.5, "mean_longitudinal_optical_phonon_meV": 70}, "masses_of_one_band_and_valley_in_HSE06": {"electron": {"density_of_states": 0.22, "harmonic_mean": 0.22}, "hole": {"density_of_states": 5.0, "harmonic_mean": 4.4}}}, "notes_on_the_results": {"notes_with_values_in_HSE06_unless_they_name_another_method": ["In the search for starts this pair at 0 lay above its separated parts at every Fermi level, so there it isn't bound, and would last only while they can't move.", "In HSE06 the carrier changes its orbital on the defect between the minima. The curves keep to one orbital, so barriers beyond that change are less sure.", "In r²SCAN the level lies outside the gap, so one of the two charges would give up its carrier to a band."]}, "run_times": ["HSE06 relaxation and search for lower electronic states in our DFT code, 3 runs (160 atoms): 21 to 32 s each on one H100.", "HSE06 in our DFT code: both charges' relaxations, the points of both curves, and the searches for lower electronic states (160 atoms): 261 s on one H100.", "HSE06 relaxation of the perfect supercell, and band edges in the primitive cell, in our DFT code (160 atoms): 18 s on one H200.", "HSE06 electron–phonon couplings with the band edges in our DFT code (160 atoms): 198 s on one H100.", "DD-r²SCAN in our DFT code: both charges' relaxations, the points of both curves, and the searches for lower electronic states (160 atoms): 360 s on one H100.", "DD-r²SCAN relaxation of the perfect supercell, and band edges in the primitive cell, in our DFT code (160 atoms): 17 s on one H100.", "HISS in our DFT code: both charges' relaxations, the points of both curves, and the searches for lower electronic states (160 atoms): 326 s on one H100.", "HISS relaxation of the perfect supercell, and band edges in the primitive cell, in our DFT code (160 atoms): 38 s on one H200.", "r²SCAN in our DFT code: both charges' relaxations, the points of both curves, and the searches for lower electronic states (160 atoms): 1,052 s on 32 vCPUs (AMD EPYC 9755).", "r²SCAN relaxation of the perfect supercell, and band edges in the primitive cell, in our DFT code (160 atoms): 28 s on 32 vCPUs (AMD EPYC)."]}